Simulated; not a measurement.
{"formula": "Sr3Zn2In4", "space_group": "C2/m", "property": "relaxed structure and formation energy", "method": {"name": "r²SCAN", "program": "dft", "known_error": "On alloys and other crystals with few anions or none in our tests, it missed measured formation enthalpies by 0.05 eV per atom and volumes by 1.5% on average. Its competing phases and elements may have used any of our builds. Put on one zero, their energies agreed within 0.13 meV per atom in nine of ten, but about one magnetic run in fifty ended in another state."}, "notes": ["DFT took every step of the relaxation. No distortion of lower symmetry was looked for, except any that an order of spins or orbitals brings, so the crystal may be unstable against one.", "The hull is built from a list of measured and predicted phases of these elements, in the same method. Most of those were relaxed by a learned potential and then loosely by DFT, which in a few left the potential's cell as it was.", "The states at the Fermi level are averaged over about 0.1 eV.", "A label such as Sr1 counts that element's sites, in the structure's order.", "The formation energy is relative to fcc Sr (ferromagnetic in r²SCAN, unlike the real metal; the moments lower that metal by about 8 meV per Sr atom), hcp Zn and tetragonal In."], "caution": "Some of these results are doubtful; see the notes after them.", "values": {"formation_energy_eV_per_atom": -0.483, "energy_above_hull_meV_per_atom": 27, "cohesive_energy_eV_per_atom": 2.47, "band_gap_eV": 0.0, "states_at_fermi_level_per_eV_per_atom": 0.4, "unenhanced_sommerfeld_coefficient_mJ_per_K2_per_mol_of_atoms": 0.95, "density_g_per_cm3": 5.5, "volume_Å3_per_atom": 28.61, "magnetic_order": "none", "dimensions_of_bonding": 3, "is_polar": false, "nearest_neighbours_Å": {"Zn–In": 2.72, "Sr–Zn": 3.41, "Sr–In": 3.42}, "neighbours": {"Sr1": "8 In (6 at 3.50 and 2 at 3.74 Å) and 4 Zn at 3.95 Å", "Sr2": "4 Zn (2 at 3.41, 1 at 3.43 and 1 at 3.50 Å), 8 In at 3.42 to 3.58 Å and 1 Sr at 3.99 Å", "Zn": "4 In (1 at 2.72, 2 at 2.74 and 1 at 3.19 Å) and 6 Sr (4 at 3.41 to 3.50 and 2 at 3.95 Å)", "In1": "3 Zn (2 at 2.74 and 1 at 3.19 Å, the nearest two 124° apart), 1 In at 3.10 Å and 6 Sr at 3.42 to 3.74 Å", "In2": "1 Zn at 2.72 Å, 2 In at 2.91 Å and 6 Sr (2 at 3.43, 3 at 3.50 and 1 at 3.51 Å)"}, "lowest_mixture_of_other_formulas": [{"formula": "SrIn2", "space_group": "P6_3/mmc", "share_of_atoms": 0.467, "formation_energy_eV_per_atom": -0.621, "structure_is_from": "the Materials Project"}, {"formula": "SrIn", "space_group": "Fdd2", "share_of_atoms": 0.267, "formation_energy_eV_per_atom": -0.564, "structure_is_from": "the Materials Project"}, {"formula": "SrZn5", "space_group": "Pnma", "share_of_atoms": 0.267, "formation_energy_eV_per_atom": -0.26, "structure_is_from": "the Materials Project"}], "energy_above_that_mixture_meV_per_atom": 27, "lower_form_from_a_second_start": {"space_group": "C2/m", "cell": {"a": 11.637, "b": 4.869, "c": 9.524, "beta": 110.93}, "sites": [["Sr", "2a", 0, 0, 0], ["Sr", "4i", 0.3239, 0, 0.3511], ["Zn", "4i", 0.4027, 0, 0.7312], ["In", "4i", 0.0261, 0, 0.3572], ["In", "4i", 0.2581, 0, 0.9133]]}}, "structure": {"cell": {"a": 11.775, "b": 4.848, "c": 9.413, "beta": 106.59}, "sites": [["Sr", "2a", 0, 0, 0], ["Sr", "4i", 0.362, 0, 0.318], ["Zn", "4i", 0.3389, 0, 0.6728], ["In", "4i", 0.095, 0, 0.4149], ["In", "4i", 0.276, 0, 0.9293]], "relaxed_in": "r²SCAN", "before_relaxation": {"source": "a calculated one from the Alexandria database", "space_group": "C2/m", "cell": {"a": 11.787, "b": 4.923, "c": 9.482, "beta": 107.8}, "sites": [["Sr", "2a", 0, 0, 0], ["Sr", "4i", 0.3577, 0, 0.3199], ["Zn", "4i", 0.3441, 0, 0.6754], ["In", "4i", 0.0903, 0, 0.4112], ["In", "4i", 0.2769, 0, 0.9299]]}}, "notes_on_the_results": {"notes": ["Started from a learned potential's guess instead, DFT relaxes the crystal into another form, with space group C2/m and 28.00 Å³ per atom, which is 15 meV per atom lower.", "Neighbours in that form: Sr1 has 8 In (2 at 3.31, 2 at 3.39 and 4 at 3.59 Å), 4 Zn at 3.42 Å and 2 Sr at 4.05 Å. Sr2 has 8 In at 3.37 to 3.96 Å, 4 Zn (1 at 3.40, 2 at 3.47 and 1 at 3.54 Å) and 2 Sr at 4.05 and 4.07 Å. Zn has 3 In (2 at 2.80 and 1 at 2.82 Å) and 6 Sr at 3.40 to 3.54 Å. In1 has 2 Zn at 2.80 Å, 2 In at 2.99 and 3.39 Å and 6 Sr at 3.31 to 3.64 Å. In2 has 1 Zn at 2.82 Å, 3 In (2 at 2.98 and 1 at 3.39 Å) and 6 Sr (3 at 3.39, 2 at 3.59 and 1 at 3.96 Å).", "The other values and the later notes are of the crystal, and not of that form.", "Another structure of this formula, one from Alexandria in space group C2/m too but with its atoms arranged differently, lies 15 meV per atom below the crystal. That structure has a formation energy of −0.497 eV per atom and 28.0 Å³ per atom, and is listed with 9 atoms in its primitive cell. On its own mesh of k-points, that structure's gap is zero in r²SCAN.", "No moments survive from a start with parallel spins."]}, "run_times": {"relaxation_and_ground_state": ["The learned potential PET-MAD, first guess at the structure, which DFT may not use (9 atoms): 15 s on 4 vCPUs (Intel Xeon).", "r²SCAN single point, 6 runs (9 atoms): from 12 s (120 k-points, light settings) to 21 s (120 k-points, spin-polarised, light settings) on 4 vCPUs (AMD EPYC), summing to 95 s.", "r²SCAN single point, 2 runs (9 atoms): 10 s (384 k-points) and 13 s (400 k-points) on 16 vCPUs (AMD EPYC).", "r²SCAN relaxation, 3 runs (9 atoms): from 9 s to 13 s (both of those: 180 k-points, 6 steps) on 16 vCPUs (AMD EPYC), summing to 31 s.", "r²SCAN single point with band energies (9 atoms, 192 k-points, bands at 252 k-points): 13 s on 16 vCPUs (AMD EPYC).", "Together these used 25 vCPU-minutes."]}}